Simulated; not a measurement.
{"formula": "Mn4Pt15Ga", "space_group": "P4/mmm", "property": "electric field gradients and quadrupole couplings", "method": {"name": "r²SCAN", "program": "dft", "known_error": "These runs use the DFT code's usual PAW data, as the ground state did."}, "notes": ["The gradients are for atoms at rest. Vzz is the tensor's principal value of largest size. A site's number counts its element's sites in the structure's order.", "Spin–orbit coupling is left out, which can move the gradients at and beside Pt. In our tests it moved some heavy elements' by next to nothing, and Bi's in Bi₂Se₃ by over half.", "The gradients are those of the magnetic state, whose order, uneven filling of the orbitals or slight distortion can give a site a gradient or an asymmetry that the structure's symmetry forbids. Where it makes a site's atoms differ, the largest is given.", "The remaining notes are on the crystal's structure and ground state.", "r²SCAN can give a metal moments that are too large, or that the real one lacks, and can choose the wrong order."], "caution": "Some of these results are doubtful; see the notes after them.", "structure": {"cell": {"a": 3.912, "c": 19.519}, "sites": [["Mn", "2g", 0, 0, 0.1998], ["Mn", "2g", 0, 0, 0.4], ["Pt", "1c", 0.5, 0.5, 0], ["Pt", "2e", 0, 0.5, 0.5], ["Pt", "2h", 0.5, 0.5, 0.1996], ["Pt", "2h", 0.5, 0.5, 0.4001], ["Pt", "4i", 0, 0.5, 0.0997], ["Pt", "4i", 0, 0.5, 0.2999], ["Ga", "1a", 0, 0, 0]], "relaxed_in": "r²SCAN", "starting_structure": "a guess, made by putting other elements into another crystal's structure, and relaxing or resizing it with learned potentials"}, "values": {"sites": {"Mn1": {"Vzz_1e21_V_per_m2": null}, "Mn2": {"Vzz_1e21_V_per_m2": null}, "Pt1": {"Vzz_1e21_V_per_m2": -10.9, "asymmetry": 0.0, "Vzz_axis": "along c"}, "Pt2": {"Vzz_1e21_V_per_m2": -2.6, "asymmetry": 0.28, "Vzz_axis": "at right angles to c"}, "Pt3": {"Vzz_1e21_V_per_m2": -4.24, "asymmetry": 0.0, "Vzz_axis": "along c"}, "Pt4": {"Vzz_1e21_V_per_m2": -2.26, "asymmetry": 0.0, "Vzz_axis": "along c"}, "Pt5": {"Vzz_1e21_V_per_m2": -8.92, "asymmetry": 0.14, "Vzz_axis": "at right angles to c"}, "Pt6": {"Vzz_1e21_V_per_m2": -2.64, "asymmetry": 0.42, "Vzz_axis": "at right angles to c"}, "Ga": {"Vzz_1e21_V_per_m2": null}}}, "ground_state": {"method": "r²SCAN", "program": "dft", "energy_above_hull_meV_per_atom": 6, "magnetic_order": "ferromagnetic"}, "notes_on_the_results": {"notes": ["In 10²¹ V/m², Vzz comes out as −0.15 (asymmetry 0.00) at Mn1, +0.01 (asymmetry 0.00) at Mn2 and −0.17 (asymmetry 0.00) at Ga. That isn't given as a value, since it changes much with the k-points.", "At Pt6, a coarser mesh of k-points changes the gradient by 7%.", "By Löwdin's projections in the DFT code, Pt1's d orbitals hold 8.97 electrons, and dxy + dx²−y² − (dxz + dyz)/2 − dz² is +0.05, with z along the axis of Vzz; Pt3's d orbitals hold 9.00 electrons, and dxy + dx²−y² − (dxz + dyz)/2 − dz² is +0.10, with z along the axis of Vzz; Pt5's d orbitals hold 8.98 electrons, and dxy + dx²−y² − (dxz + dyz)/2 − dz² is +0.07, with z along the axis of Vzz. These counts move charge from anions to cations, so they compare only between sites with like neighbours, and to about 0.03 electron. A positive imbalance makes Vzz more positive, but uneven p orbitals, which aren't counted, often outweigh it.", "The gradient at Pt1, Pt2, Pt3, Pt4, Pt5 and Pt6 is what is left of large parts that cancel.", "We haven't compared a gradient at Pt1, Pt2, Pt3, Pt4, Pt5 and Pt6 with measurement, so the known error doesn't cover it."]}, "run_times": {"this_property": ["r²SCAN single point with electric field gradients (20 atoms, 676 k-points, spin-polarised): 3.0 min on 16 vCPUs (Intel Xeon).", "r²SCAN single point with electric field gradients on a coarser k-mesh as a check (20 atoms, 324 k-points, spin-polarised): 1.9 min on 16 vCPUs (Intel Xeon).", "r²SCAN single point (20 atoms, 784 k-points, spin-polarised): 5.4 min on 16 vCPUs (Intel Xeon).", "Together these used 2.7 vCPU-hours."]}}